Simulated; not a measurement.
{"formula": "CH3KN2O", "space_group": "Pbca", "property": "orbital make-up of the electronic states", "method": {"name": "r²SCAN+rVV10, with Löwdin's projections of the states", "program": "our DFT code", "known_error": "In our tests on 61 crystals, our DFT code and VASP agreed within 0.05 eV on a centre and 1 point on a share nine times in ten, but another choice of orbitals often changes a share by 10 to 60% of itself, and typically moves a centre by 0.1 eV, or by 0.3 for an early metal's d and 0.7 for a metal's p."}, "notes": ["Our DFT code projects the states on free atoms' orbitals, made orthogonal by Löwdin's method, and our own script averages over energy, so counts and shares are approximate.", "A shell's centre is the mean energy of the middle 80% of its filled states, over all its element's atoms, and its marks are the means around their 10% and 90% points. Its count includes its share of the bonds, so a formally empty shell has one too.", "What a shell has below the lowest energy that is counted, as in the 2s bands of N, O and F, is left out, so its count can be short.", "Energies are from the valence-band top, and states are counted down to −12 eV, or −17 for K 3p. A shell may have gaps between its marks, so its centre is a mean and needn't be a level. Weight in a distant band can pull a mark far out, and the centre too.", "The shares of the highest filled and the lowest empty state are means over any states that are degenerate with them. Those within 0.3 eV can differ, since a flatter band nearby can outweigh that state.", "The remaining notes are on the crystal's structure and ground state.", "The gap in r²SCAN+rVV10 is typically 20 to 30% too narrow, by our tests."], "caution": "Some of these results are doubtful; see the notes after them.", "structure": {"cell": {"a": 7, "b": 7.096, "c": 13.443}, "sites": [["K", "8c", 0.1036, 0.046, 0.1913], ["C", "8c", 0.1157, 0.2124, 0.4042], ["O", "8c", 0.0365, 0.6237, 0.1229], ["N", "8c", 0.155, 0.2089, 0.5054], ["N", "8c", 0.2206, 0.1928, 0.8401], ["H", "8c", 0.108, 0.0918, 0.5422], ["H", "8c", 0.167, 0.6328, 0.8763], ["H", "8c", 0.2156, 0.7417, 0.0279]], "relaxed_in": "r²SCAN+rVV10", "starting_structure": "a calculated one from the Materials Project"}, "values": {"filled_shells": {"K 3p": {"electrons_per_atom": 6.0, "centre_eV": -11.9, "lower_mark_eV": -12.0, "upper_mark_eV": -11.8}, "C 2p": {"electrons_per_atom": 1.7, "centre_eV": -5.61, "lower_mark_eV": -8.1, "upper_mark_eV": -3.9}, "O 2p": {"electrons_per_atom": 4.8, "centre_eV": -2.63, "lower_mark_eV": -6.7, "upper_mark_eV": -0.7}, "N 2p": {"electrons_per_atom": 4.2, "centre_eV": -3.69, "lower_mark_eV": -8.4, "upper_mark_eV": -0.2}, "H 1s": {"electrons_per_atom": 0.5, "centre_eV": -7.22, "lower_mark_eV": -9.0, "upper_mark_eV": -3.1}}, "shares_within_0.3_eV_of_the_valence_band_top_percent": {"N 2p": 81, "O 2p": 14, "C 2p": 2, "the rest": 3}, "shares_within_0.3_eV_of_the_conduction_band_bottom_percent": {"H 1s": 12, "N 2p": 3, "C 2p": 3, "O 2p": 1, "the rest": 80}, "shares_of_the_highest_filled_state_percent": {"N 2p": 83, "O 2p": 11, "C 2p": 2, "the rest": 3}, "shares_of_the_lowest_empty_state_percent": {"H 1s": 12, "N 2p": 2, "the rest": 85}}, "ground_state": {"method": "r²SCAN+rVV10", "program": "our DFT code", "energy_above_hull_meV_per_atom": 31, "magnetic_order": "none"}, "notes_on_the_results": {"notes": ["The highest energy at which K 3p holds most of the states is −11.71 eV, and the next band begins 2.40 eV above that.", "The rest of the states lies in shells that aren't named, such as most elements' outer s, or in no orbital, as between the atoms. At the conduction-band bottom it is so large that the named shells are a poor description. Most metals' empty p shells aren't projected on, so their neighbours' counts and shares take in part of that weight."]}, "run_times": {"this_property": ["Our DFT code, r²SCAN+rVV10 single point with density of states (64 atoms, 48 k-points, 320-point k-mesh for the density of states): 2.2 min on 16 vCPUs (AMD EPYC)."]}}